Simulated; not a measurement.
{"formula": "Pt3Al5Si", "space_group": "C2/c", "property": "relaxed structure and formation energy", "method": {"name": "r²SCAN", "program": "dft", "known_error": "On alloys and other crystals with few anions or none in our tests, it missed measured formation enthalpies by 0.05 eV per atom and volumes by 1.5% on average. Its competing phases and elements may have used any of our builds. Put on one zero, their energies agreed within 0.13 meV per atom in nine of ten, but about one magnetic run in fifty ended in another state."}, "notes": ["A learned potential took the relaxation's first steps, and DFT finished it. No distortion of lower symmetry was looked for, except any that an order of spins or orbitals brings, so the crystal may be unstable against one.", "The values with spin–orbit coupling rest on a further run, with no atom moved. All the others leave it out.", "The hull is built from a list of measured and predicted phases of these elements, in the same method. Most of those were relaxed by a learned potential and then loosely by DFT, which in a few left the potential's cell as it was.", "In our tests the cohesive energies of 22 transition metals missed by 0.4 eV per atom on average, and a compound carries its elements' errors in proportion.", "The states at the Fermi level are averaged over about 0.1 eV.", "A label such as Pt1 counts that element's sites, in the structure's order.", "The formation energy is relative to fcc Pt, fcc Al and diamond Si.", "Our list of phases has no other structure of this formula, so none was compared."], "structure": {"cell": {"a": 13.103, "b": 5.884, "c": 8.29, "beta": 108.54}, "sites": [["Pt", "4a", 0, 0, 0], ["Pt", "8f", 0.1618, 0.4939, 0.3309], ["Al", "4e", 0, 0.753, 0.25], ["Al", "8f", 0.1672, 0.25, 0.5843], ["Al", "8f", 0.1689, 0.2463, 0.0836], ["Si", "4e", 0, 0.2387, 0.25]], "relaxed_in": "r²SCAN", "before_relaxation": {"source": "a guess, made by putting other elements into another crystal's structure, and relaxing or resizing it with learned potentials", "space_group": "C2/c", "cell": {"a": 13.161, "b": 5.894, "c": 8.301, "beta": 108.48}, "sites": [["Pt", "4a", 0, 0, 0], ["Pt", "8f", 0.1635, 0.4953, 0.3315], ["Al", "4e", 0, 0.7501, 0.25], ["Al", "8f", 0.1665, 0.2496, 0.5831], ["Al", "8f", 0.1686, 0.2462, 0.0841], ["Si", "4e", 0, 0.2415, 0.25]]}}, "values": {"formation_energy_eV_per_atom": -0.913, "energy_above_hull_meV_per_atom": 10, "cohesive_energy_eV_per_atom": 5.32, "band_gap_eV": 0.0, "states_at_fermi_level_per_eV_per_atom": 0.36, "unenhanced_sommerfeld_coefficient_mJ_per_K2_per_mol_of_atoms": 0.84, "density_g_per_cm3": 8.2, "volume_Å3_per_atom": 16.83, "magnetic_order": "none", "formation_energy_with_spin_orbit_eV_per_atom": -0.911, "band_gap_with_spin_orbit_eV": 0.0, "states_at_fermi_level_with_spin_orbit_per_eV_per_atom": 0.36, "dimensions_of_bonding": 3, "is_polar": false, "nearest_neighbours_Å": {"Pt–Si": 2.5, "Pt–Al": 2.52}, "neighbours": {"Pt1": "2 Si at 2.50 Å and 6 Al (2 at 2.53 and 4 at 2.55 Å)", "Pt2": "1 Si at 2.51 Å and 7 Al at 2.52 to 2.57 Å", "Al1": "4 Pt (2 at 2.52 and 2 at 2.53 Å), 2 Si at 2.86 and 3.03 Å and 4 Al (2 at 2.93 and 2 at 2.94 Å)", "Al2": "4 Pt (1 at 2.53, 1 at 2.55 and 2 at 2.56 Å), 5 Al at 2.90 to 2.96 Å and 1 Si at 2.94 Å", "Al3": "4 Pt (1 at 2.54, 1 at 2.55 and 2 at 2.57 Å), 5 Al at 2.88 to 2.96 Å and 1 Si at 2.96 Å", "Si": "4 Pt (2 at 2.50 and 2 at 2.51 Å) and 6 Al at 2.86 to 3.03 Å"}, "lowest_mixture_of_other_formulas": [{"formula": "Pt2Al3", "space_group": "P-3m1", "share_of_atoms": 0.556, "formation_energy_eV_per_atom": -1.083, "structure_is_from": "the Materials Project"}, {"formula": "PtAl2", "space_group": "Fm-3m", "share_of_atoms": 0.333, "formation_energy_eV_per_atom": -0.966, "structure_is_from": "the Materials Project"}, {"formula": "Si", "share_of_atoms": 0.111}], "energy_above_that_mixture_meV_per_atom": 10}, "notes_on_the_results": {"notes": ["The relaxed crystal is itself among the listed phases, one built by analogy with a form of Pt₃Ga₅Si.", "No lower state came from starting with parallel spins."]}, "run_times": {"relaxation_and_ground_state": ["The learned potential PET-MAD, first guess at the structure, which DFT may not use (18 atoms): 11 s on 4 vCPUs (AMD EPYC).", "r²SCAN single point (18 atoms, 36 k-points, spin-polarised): 17 s on 4 vCPUs (AMD EPYC).", "r²SCAN single point, 4 runs (18 atoms): from 8 s (120 k-points, light settings) to 14 s (288 k-points) on 16 vCPUs (AMD EPYC), summing to 44 s.", "r²SCAN relaxation (18 atoms, 135 k-points, 5 steps): 10 s on 16 vCPUs (AMD EPYC).", "r²SCAN single point with band energies (18 atoms, 180 k-points, bands at 238 k-points): 23 s on 16 vCPUs (AMD EPYC).", "r²SCAN single point with density of states (18 atoms, 75 k-points, 600-point k-mesh for the density of states): 12 s on 16 vCPUs (AMD EPYC).", "r²SCAN+SOC single point with density of states (18 atoms, 75 k-points, 600-point k-mesh for the density of states): 56 s on 16 vCPUs (AMD EPYC).", "Together these used 41 vCPU-minutes."]}}